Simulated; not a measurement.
{"series": "surface segregation, as the dopant changes (its sublattice: C sites; crystal: 4H-SiC; face: (000-1); cover: H)", "what_changes": "the dopant", "about": "These values are gathered from the members' own records, and the series may have further members that aren't given here. A pair of members is compared in the methods that have both. The methods disagree on it if two put it in opposite orders, each by more than any stated margin, and it's otherwise too close to tell if one is within that margin. Signs are counted likewise. A percentage is null where the mean size is within the margin. Agreement between methods doesn't show that they're right.", "quantities": [{"quantity": "the segregation energy from a deep layer to the lowest site in the second outermost layer of the atoms that it replaces, with any cover left in place, in eV", "methods_and_checks": ["Plane-wave PAW DFT on slabs in VASP 6.6.1, with no zero-point terms. The structures were relaxed with r²SCAN+rVV10, and any other method is a single point on those. This sort of step missed our check against measurements. Against 6 measured segregation enthalpies on Si(001) and Ge(001), r²SCAN+rVV10 was off by 0.29 eV on average (53% of their mean size), and too low in 4. On the same structures the error was 0.30 eV (53%) in HSE06-D3(BJ), 0.26 eV (47%) in rev-vdW-DF2, 0.28 eV (51%) in RPBE. Of 9 differences over 0.3 eV between those cases, r²SCAN+rVV10 had the right sign in 8, and was off by 0.39 eV (72%) on average. The references are all one laboratory's, from growth that may not have reached equilibrium, and no compound was checked. These checks, and any counts of repeated searches, are from calculations in our DFT code, another code. On our DFT code's structures for 81 cases, VASP's barriers and energies differed from that code's by a mean 0.016 eV in r²SCAN+rVV10 (1.4% of their mean size), by 0.009 eV or less in HSE06-D3(BJ) and RPBE (under 1%), and by 0.031 eV in rev-vdW-DF2 (3%). In the 38 quickest of 64 cases that were repeated whole, r²SCAN+rVV10's values differed by a median 0.013 eV (1%). But three of those searches ended with another path or site, and had values up to fourfold, or 1.5 eV, apart. RPBE has no dispersion term, so can put a state that dispersion binds, as it does a large adsorbed molecule, far too high. The methods' agreement is therefore also counted without it. "], "members": [{"member": "O", "note": "Its own record lists a doubt.", "r²SCAN+rVV10": 0.11, "HSE06-D3(BJ)": 0.13, "rev-vdW-DF2": 0.28, "RPBE": 0.13}, {"member": "P", "note": "Its own record lists a doubt.", "r²SCAN+rVV10": -0.17, "HSE06-D3(BJ)": -0.16, "rev-vdW-DF2": -0.19, "RPBE": -0.18}, {"member": "S", "note": "Its own record lists a doubt.", "r²SCAN+rVV10": -0.25, "HSE06-D3(BJ)": -0.26, "rev-vdW-DF2": -0.17, "RPBE": -0.17}], "agreement": {"margin": 0.03, "all methods but RPBE": {"on_each_member's_sign": {"agree": 3, "disagree": 0}, "on_each_pair's_order": {"agree": 2, "disagree": 0, "too_close_to_tell": 1}}, "all methods": {"on_each_member's_sign": {"agree": 3, "disagree": 0}, "on_each_pair's_order": {"agree": 2, "disagree": 0, "too_close_to_tell": 1}}, "HSE06-D3(BJ) against r²SCAN+rVV10": {"on_each_member's_sign": {"agree": 3, "disagree": 0}, "on_each_pair's_order": {"agree": 3, "disagree": 0}, "mean_difference": 0.00667, "mean_absolute_difference_as_percent_of_the_mean_size": 7.5, "mean_absolute_difference_in_changes_between_members_as_percent_of_their_mean_size": 8.3}, "rev-vdW-DF2 against r²SCAN+rVV10": {"on_each_member's_sign": {"agree": 3, "disagree": 0}, "on_each_pair's_order": {"agree": 2, "disagree": 0, "too_close_to_tell": 1}, "mean_difference": 0.0767, "mean_absolute_difference_as_percent_of_the_mean_size": 50.9, "mean_absolute_difference_in_changes_between_members_as_percent_of_their_mean_size": 52.8}, "RPBE against r²SCAN+rVV10": {"on_each_member's_sign": {"agree": 3, "disagree": 0}, "on_each_pair's_order": {"agree": 2, "disagree": 0, "too_close_to_tell": 1}, "mean_difference": 0.03, "mean_absolute_difference_as_percent_of_the_mean_size": 20.8, "mean_absolute_difference_in_changes_between_members_as_percent_of_their_mean_size": 25.0}}}, {"quantity": "the segregation energy from a deep layer to a bare top site, whose covering atom goes to the gas as half a molecule, in eV", "methods_and_checks": ["Plane-wave PAW DFT on slabs in VASP 6.6.1, with no zero-point terms. The structures were relaxed with r²SCAN+rVV10, and any other method is a single point on those. This sort of step missed our check against measurements. Against 6 measured segregation enthalpies on Si(001) and Ge(001), r²SCAN+rVV10 was off by 0.29 eV on average (53% of their mean size), and too low in 4. On the same structures the error was 0.30 eV (53%) in HSE06-D3(BJ), 0.26 eV (47%) in rev-vdW-DF2, 0.28 eV (51%) in RPBE. Of 9 differences over 0.3 eV between those cases, r²SCAN+rVV10 had the right sign in 8, and was off by 0.39 eV (72%) on average. The references are all one laboratory's, from growth that may not have reached equilibrium, and no compound was checked. These checks, and any counts of repeated searches, are from calculations in our DFT code, another code. On our DFT code's structures for 81 cases, VASP's barriers and energies differed from that code's by a mean 0.016 eV in r²SCAN+rVV10 (1.4% of their mean size), by 0.009 eV or less in HSE06-D3(BJ) and RPBE (under 1%), and by 0.031 eV in rev-vdW-DF2 (3%). In the 38 quickest of 64 cases that were repeated whole, r²SCAN+rVV10's values differed by a median 0.013 eV (1%). But three of those searches ended with another path or site, and had values up to fourfold, or 1.5 eV, apart. RPBE has no dispersion term, so can put a state that dispersion binds, as it does a large adsorbed molecule, far too high. The methods' agreement is therefore also counted without it. "], "members": [{"member": "O", "note": "Its own record lists a doubt. On a finer k-mesh, r²SCAN+rVV10 gives -1.42 eV.", "r²SCAN+rVV10": -1.37, "HSE06-D3(BJ)": -1.29, "rev-vdW-DF2": -1.39, "RPBE": -1.58}, {"member": "P", "note": "Its own record lists a doubt.", "r²SCAN+rVV10": -2.68, "HSE06-D3(BJ)": -2.56, "rev-vdW-DF2": -2.49, "RPBE": -2.53}, {"member": "S", "note": "Its own record lists a doubt.", "r²SCAN+rVV10": -2.4, "HSE06-D3(BJ)": -2.26, "rev-vdW-DF2": -2.36, "RPBE": -2.42}], "agreement": {"margin": 0.03, "all methods but RPBE": {"on_each_member's_sign": {"agree": 3, "disagree": 0}, "on_each_pair's_order": {"agree": 3, "disagree": 0}}, "all methods": {"on_each_member's_sign": {"agree": 3, "disagree": 0}, "on_each_pair's_order": {"agree": 3, "disagree": 0}}, "HSE06-D3(BJ) against r²SCAN+rVV10": {"on_each_member's_sign": {"agree": 3, "disagree": 0}, "on_each_pair's_order": {"agree": 3, "disagree": 0}, "mean_difference": 0.113, "mean_absolute_difference_as_percent_of_the_mean_size": 5.3, "mean_absolute_difference_in_changes_between_members_as_percent_of_their_mean_size": 4.6}, "rev-vdW-DF2 against r²SCAN+rVV10": {"on_each_member's_sign": {"agree": 3, "disagree": 0}, "on_each_pair's_order": {"agree": 3, "disagree": 0}, "mean_difference": 0.07, "mean_absolute_difference_as_percent_of_the_mean_size": 3.9, "mean_absolute_difference_in_changes_between_members_as_percent_of_their_mean_size": 16.0}, "RPBE against r²SCAN+rVV10": {"on_each_member's_sign": {"agree": 3, "disagree": 0}, "on_each_pair's_order": {"agree": 3, "disagree": 0}, "mean_difference": -0.0267, "mean_absolute_difference_as_percent_of_the_mean_size": 5.9, "mean_absolute_difference_in_changes_between_members_as_percent_of_their_mean_size": 27.5}}}]}